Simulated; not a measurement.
{"formula": "La4InAl", "space_group": "C2/m", "property": "magnetic ground state among collinear orders", "method": {"name": "r²SCAN", "program": "dft", "known_error": "On metals with no moment on V to Ni or in an f shell in our tests, it told rightly whether a magnet has a net moment or is an antiferromagnet in 4 of 7, gave moments to 7 of 18 that have no magnetic order, and made weak magnets' moments several times too large. Its competing phases and elements may have used any of our builds. Put on one zero, their energies agreed within 0.13 meV per atom in nine of ten, but about one magnetic run in fifty ended in another state."}, "notes": ["The moments are spins alone, and a site's is that within a sphere whose radius is about 0.4 of its atom's shortest bond.", "A label such as La1 counts that element's sites, in the structure's order.", "r²SCAN can give a metal moments that are too large, or that the real one lacks, and can choose the wrong order."], "caution": "Some of these results are doubtful; see the notes after them.", "values": {"magnetic_order": "antiferromagnetic", "kind_of_order_is_decided_in_this_method": true, "net_moment_μB_per_formula_unit": 0.0, "list_of_orders": [{"order": "the ground state's order (spins opposed in all of the La1–La2 pairs at 3.21 Å, half of the La2–La2 pairs at 3.62 Å and half of the La1–La1 pairs at 3.76 Å)", "energy_meV_per_magnetic_atom": -6.2}, {"order": "spins opposed in half of the La1–La1 pairs at 3.76 Å", "energy_meV_per_magnetic_atom": -4.3}, {"order": "parallel spins", "energy_meV_per_magnetic_atom": -2.2}, {"order": "parallel spins (0.3 μB on La)", "energy_meV_per_magnetic_atom": 0}]}, "structure": {"cell": {"a": 11.699, "b": 3.821, "c": 9.073, "beta": 112.81}, "sites": [["La", "4i", 0.3483, 0, 0.1817], ["La", "4i", 0.3512, 0, 0.668], ["In", "2a", 0, 0, 0], ["Al", "2c", 0, 0, 0.5]], "relaxed_in": "r²SCAN", "starting_structure": "a calculated one from the Alexandria database"}, "ground_state": {"method": "r²SCAN", "program": "dft", "energy_above_hull_meV_per_atom": 42}, "notes_on_the_results": {"notes": ["By their coarse meshes of k-points, the list's energies can be several meV off.", "Spins are opposed in all of the La1–La2 pairs at 3.24 Å and in half of the La2–La2 pairs at 3.60 Å. The spins form (110) layers 1.1 to 2.5 Å apart, two up and two down.", "This is the lowest state found from 27 collinear starts. The list's distances and energies, per La, are from rougher runs with fewer k-points, on the structure relaxed from parallel spins. With the two compared states relaxed and with the full k-points, this state lies 6.8 meV per La below the state that is the list's zero. The list leaves out further states, from +3.8 up."]}}